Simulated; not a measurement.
{"formula": "MnZrCl6", "space_group": "R-3", "property": "magnetic ordering temperature, exchange couplings and magnons", "method": {"name": "r²SCAN+U+rVV10 (U = 1.7 eV on Mn) fit to collinear orders' energies, with a classical Monte Carlo", "program": "The DFT code and UppASD 6.0.2", "known_error": "On oxides and fluorides with a U it was mostly too low, and came within a quarter of the measured ordering temperature for 7 of 9 in our first test but only 1 of 11 in a second, where it gave 0.1 to 2 times the measured one, and it was far too high for a ferromagnetic iodide."}, "notes": ["The couplings are from the energies of collinear orders, with the relaxed crystal held. 12 runs were made, in cells of up to 32 atoms. The k-meshes have 12 to 32 points.", "The Curie–Weiss temperature is much rougher than an ordering temperature, and can have the wrong sign where couplings compete.", "A coupling's neighbours are the number of such pairs that an atom of its first site has, on average.", "With the same couplings, quantum spins S would have mean-field and Curie–Weiss temperatures (S + 1)/S times as large as these classical ones.", "With a U the couplings and magnons may still be too strong. Classical spins order too low, which can hide that in the temperature.", "The remaining notes are on the crystal's structure and ground state.", "In our tests on five chlorides and bromides, the gap in r²SCAN with a U was up to 1.5 eV too narrow.", "r²SCAN+U+rVV10 can choose the wrong magnetic order, or give one to a crystal that really has none."], "caution": "Some of these results are doubtful; see the notes after them.", "structure": {"cell": {"a": 6.213, "c": 17.171}, "sites": [["Mn", "3a", 0, 0, 0], ["Zr", "3b", 0, 0, 0.5], ["Cl", "18f", 0.0061, 0.3414, 0.2493]], "relaxed_in": "r²SCAN+U+rVV10 (U = 1.7 eV on Mn)", "starting_structure": "a calculated one from the Alexandria database"}, "values": {"neel_temperature_K": 4.0, "mean_field_temperature_K": 5.3, "curie_weiss_temperature_K": -12, "model_keeps_the_order": true, "magnon_bandwidth_meV": 0.88, "mean_spins_with_what_they_induce_μB": {"Mn": 5.0}, "chief_couplings": [{"pair": "Mn–Mn", "distance_Å": 6.21, "neighbours": 6, "spins": "parallel", "J_meV": -0.14}, {"pair": "Mn–Mn", "distance_Å": 6.75, "neighbours": 6, "spins": "opposed", "J_meV": -0.17}, {"pair": "Mn–Mn", "distance_Å": 9.18, "neighbours": 6, "spins": "opposed", "J_meV": -0.2}]}, "ground_state": {"method": "r²SCAN+U+rVV10", "program": "dft", "energy_above_hull_meV_per_atom": 23, "magnetic_order": "antiferromagnetic"}, "notes_on_the_results": {"notes": ["They are fitted to E = −Σ J e·e over pairs of unit vectors, so a positive J favours parallel spins. There are 3 couplings, out to 9.2 Å, which take in those of longer bonds. The fit misses the energies by 0.01 meV per spin, where those energies span 2.2 meV per spin.", "All of one atom's couplings add up to: Mn +1.37 meV. In such a sum each counts as positive where it favours this order. In the model, parallel spins lie 2.2 meV per spin above this order, with the structure held.", "In the model this order is stable against every small turn, so no spiral, canting or other order lies lower.", "The order's stiffness depends on distant couplings, which stand in for all longer ones, so the Monte Carlo's figure is rough. Couplings that oppose this order cancel 38% of those that favour it. The Monte Carlo's figure is sensitive to errors in that share.", "The magnons are from linear spin-wave theory without anisotropy, and long waves travel at 0.76 km/s in the fastest direction and 0.41 in the slowest. But the long waves depend too much on distant couplings for that to be given as a value.", "The remaining notes are on the crystal's structure and ground state.", "The crystal lies 23 meV per atom above another structure of this formula, one from our own calculations in space group R3."]}, "run_times": {"this_property": ["r²SCAN+U+rVV10 single point, 2 runs (16 atoms, 32 k-points, spin-polarised): 16 to 19 s each on 4 vCPUs (Intel Xeon).", "r²SCAN+U+rVV10 single point, 10 runs (spin-polarised): from 7 s (16 atoms, 24 k-points) to 26 s (32 atoms, 12 k-points) on 16 vCPUs (Intel Xeon), summing to 2.6 min.", "UppASD, classical Heisenberg Monte Carlo temperature scan with the model's ground state and spin waves (2 spins and 18 couplings per cell, supercells of some thousands of spins): 15 s on 16 vCPUs (AMD EPYC).", "Together these used 48 vCPU-minutes."]}}